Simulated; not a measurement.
{"series": "Cd through openings in monolayer GaS", "what_changes": "the opening", "about": "These values are gathered from the members' own records, and the series may have further members that aren't given here. A pair of members is compared in the methods that have both. The methods disagree on it if two put it in opposite orders, each by more than any stated margin, and it's otherwise too close to tell if one is within that margin. Signs are counted likewise. A percentage is null where the mean size is within the margin. Agreement between methods doesn't show that they're right.", "quantities": [{"quantity": "the barrier for one neutral atom to pass through, from where it lands on the upper face (0 where it falls into the opening; a low one can hide a deep trap, as it leaves out the energy to get away), in eV", "methods_and_checks": ["Plane-wave PAW DFT in our DFT code, on a neutral, free-standing sheet. r²SCAN+rVV10 (in TaS₂ and NbS₂, rev-vdW-DF2) relaxed the minima and paths, which the learned potential PET-MAD-S 1.6 proposed, and the other functionals are single points at its structures. The barriers are unchecked, as we found no measured one for a metal's passage through a known opening. Against related measurements, mostly on supported sheets or bulk crystals, r²SCAN+rVV10 missed two of our marks. Taking a top under the free atom's energy plus 0.3 eV as passable, it gave 4 of 5 reported outcomes (3 of them inferred with DFT's help), but not the only one that was blocked, Au at bilayer silica. For K on graphene it gave a binding 46% (0.46 eV) stronger, and a height just over 7% lower, than those on graphite, against marks of 25% and 7%. It met our marks on 6 bond lengths in graphene's holes (1.2% off on average; 4 are EXAFS fits of N-doped carbon powders) and on adatoms' sites and magnetism (5 of 6 right, but not Co's site). The search can miss a lower path or minimum. A second one, with other random starts and twice the effort, moved 5 of 58 random cases' barriers by over 0.1 eV: one down by 0.4 eV (53%), and four up by 8 to 14%. Another learned potential led DFT to a barrier over 0.1 eV lower in 2 of 27 (by 4 to 5%), and to such a deeper minimum in 1 of 28 (by 7% of its binding). Cells about twice as large moved 10 barriers by 0.05 eV on average (1.5% of their mean, but 45% of the smallest), and their binding energies by up to 7%, though the cases that depend most on the k-mesh weren't among them. In 4 cases VASP, on the same structures, differed by up to 0.02 eV in the barrier (at most 8%) and up to 0.13 eV in the binding energy (29% of that one)."], "members": [{"member": "no defect", "r²SCAN+rVV10": 2.71, "HSE06+rVV10": 2.7, "rev-vdW-DF2": 3.16, "RPBE": 3.66}, {"member": "one S vacancy in the upper face", "r²SCAN+rVV10": 2.01, "HSE06+rVV10": 2.09, "rev-vdW-DF2": 2.06, "RPBE": 2.27}], "agreement": {"margin": 0.1, "all methods": {"on_each_member's_sign": {"agree": 2, "disagree": 0}, "on_each_pair's_order": {"agree": 1, "disagree": 0}}, "HSE06+rVV10 against r²SCAN+rVV10": {"on_each_member's_sign": {"agree": 2, "disagree": 0}, "on_each_pair's_order": {"agree": 1, "disagree": 0}, "mean_difference": 0.035, "mean_absolute_difference_as_percent_of_the_mean_size": 1.9, "mean_absolute_difference_in_changes_between_members_as_percent_of_their_mean_size": 12.9}, "rev-vdW-DF2 against r²SCAN+rVV10": {"on_each_member's_sign": {"agree": 2, "disagree": 0}, "on_each_pair's_order": {"agree": 1, "disagree": 0}, "mean_difference": 0.25, "mean_absolute_difference_as_percent_of_the_mean_size": 10.6, "mean_absolute_difference_in_changes_between_members_as_percent_of_their_mean_size": 57.1}, "RPBE against r²SCAN+rVV10": {"on_each_member's_sign": {"agree": 2, "disagree": 0}, "on_each_pair's_order": {"agree": 1, "disagree": 0}, "mean_difference": 0.605, "mean_absolute_difference_as_percent_of_the_mean_size": 25.6, "mean_absolute_difference_in_changes_between_members_as_percent_of_their_mean_size": 98.6}}}, {"quantity": "the atom's binding energy in the deepest minimum that was found at the opening with the sheet's atoms in their places, from the free atom (positive where it binds), in eV", "methods_and_checks": ["Plane-wave PAW DFT in our DFT code, on a neutral, free-standing sheet. r²SCAN+rVV10 (in TaS₂ and NbS₂, rev-vdW-DF2) relaxed the minima and paths, which the learned potential PET-MAD-S 1.6 proposed, and the other functionals are single points at its structures. The barriers are unchecked, as we found no measured one for a metal's passage through a known opening. Against related measurements, mostly on supported sheets or bulk crystals, r²SCAN+rVV10 missed two of our marks. Taking a top under the free atom's energy plus 0.3 eV as passable, it gave 4 of 5 reported outcomes (3 of them inferred with DFT's help), but not the only one that was blocked, Au at bilayer silica. For K on graphene it gave a binding 46% (0.46 eV) stronger, and a height just over 7% lower, than those on graphite, against marks of 25% and 7%. It met our marks on 6 bond lengths in graphene's holes (1.2% off on average; 4 are EXAFS fits of N-doped carbon powders) and on adatoms' sites and magnetism (5 of 6 right, but not Co's site). The search can miss a lower path or minimum. A second one, with other random starts and twice the effort, moved 5 of 58 random cases' barriers by over 0.1 eV: one down by 0.4 eV (53%), and four up by 8 to 14%. Another learned potential led DFT to a barrier over 0.1 eV lower in 2 of 27 (by 4 to 5%), and to such a deeper minimum in 1 of 28 (by 7% of its binding). Cells about twice as large moved 10 barriers by 0.05 eV on average (1.5% of their mean, but 45% of the smallest), and their binding energies by up to 7%, though the cases that depend most on the k-mesh weren't among them. In 4 cases VASP, on the same structures, differed by up to 0.02 eV in the barrier (at most 8%) and up to 0.13 eV in the binding energy (29% of that one)."], "members": [{"member": "no defect", "r²SCAN+rVV10": 0.15, "HSE06+rVV10": 0.16, "rev-vdW-DF2": 0.12, "RPBE": -0.14}, {"member": "one S vacancy in the upper face", "note": "In r²SCAN+rVV10 a minimum with an atom of the sheet out of its place lies 0.21 eV deeper.", "r²SCAN+rVV10": 0.3, "HSE06+rVV10": 0.32, "rev-vdW-DF2": 0.23, "RPBE": -0.1}], "agreement": {"margin": 0.1, "all methods": {"on_each_member's_sign": {"agree": 0, "disagree": 1, "too_close_to_tell": 1}, "on_each_pair's_order": {"agree": 0, "disagree": 0, "too_close_to_tell": 1}}, "HSE06+rVV10 against r²SCAN+rVV10": {"on_each_member's_sign": {"agree": 2, "disagree": 0}, "on_each_pair's_order": {"agree": 1, "disagree": 0}, "mean_difference": 0.015, "mean_absolute_difference_as_percent_of_the_mean_size": 6.7, "mean_absolute_difference_in_changes_between_members_as_percent_of_their_mean_size": 6.7}, "rev-vdW-DF2 against r²SCAN+rVV10": {"on_each_member's_sign": {"agree": 2, "disagree": 0}, "on_each_pair's_order": {"agree": 1, "disagree": 0}, "mean_difference": -0.05, "mean_absolute_difference_as_percent_of_the_mean_size": 22.2, "mean_absolute_difference_in_changes_between_members_as_percent_of_their_mean_size": 26.7}, "RPBE against r²SCAN+rVV10": {"on_each_member's_sign": {"agree": 0, "disagree": 1, "too_close_to_tell": 1}, "on_each_pair's_order": {"agree": 0, "disagree": 0, "too_close_to_tell": 1}, "mean_difference": -0.345, "mean_absolute_difference_as_percent_of_the_mean_size": 153.3, "mean_absolute_difference_in_changes_between_members_as_percent_of_their_mean_size": 73.3}}}]}